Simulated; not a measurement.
{"formula": "Cu2P2O7", "space_group": "C2/m", "property": "lattice thermal conductivity", "of": {"temperature_K": 300}, "method": {"name": "harmonic phonons by finite displacements in r²SCAN", "program": "Our DFT code for the forces and phonopy 4.13 for the interpolation, with our own scripts for the force constants and sums", "known_error": "In our tests of r²SCAN, 11 of 136 crystals with a measured structure had an imaginary mode, and in 7 crystals whose lowest mode was at 20i to 73i cm⁻¹, VASP's lay within 9 cm⁻¹ of it."}, "notes": ["Wavevectors q are in the reciprocal axes of the conventional cell.", "The remaining notes are on the crystal's structure and ground state.", "r²SCAN can choose the wrong magnetic order, or give one to a crystal that really has none."], "caution": "Some of these results are doubtful; see the notes after them.", "structure": {"cell": {"a": 6.947, "b": 8.122, "c": 4.576, "beta": 110.08}, "sites": [["Cu", "4g", 0, 0.3118, 0], ["P", "4i", 0.199, 0, 0.4085], ["O", "2c", 0, 0, 0.5], ["O", "4i", 0.3786, 0, 0.7223], ["O", "8j", 0.2018, 0.1551, 0.2275]], "relaxed_in": "r²SCAN", "starting_structure": "a calculated one from the Materials Project"}, "values": {"conductivity_W_per_m_K": null}, "ground_state": {"method": "r²SCAN", "program": "our DFT code", "energy_above_hull_meV_per_atom": 0, "magnetic_order": "antiferromagnetic"}, "notes_on_the_results": {"notes": ["No conductivity was calculated, since the Boltzmann equation needs every phonon to be real.", "There are imaginary modes at 3 of the 6 wavevectors that were calculated. The lowest calculated mode is 56i cm⁻¹ at q = (0, 0, 1/2). It has 55% of its kinetic energy on O and 42% on Cu. O moves furthest. So the crystal would distort at 0 K, unless zero-point motion prevents it. Heat can make such a structure stable, which harmonic phonons can't show.", "The remaining notes are on the crystal's structure and ground state.", "Without a U, the gap in r²SCAN of a compound with moments on an open d shell can be several times too narrow."]}, "run_times": {"this_property": ["Our DFT code, r²SCAN single point, 90 runs (spin-polarised): from 13 s (22 atoms, 96 k-points) to 59 s (44 atoms, 48 k-points) on 16 vCPUs, summing to 44 min.", "Our DFT code, PBEsol+U single point, 4 runs (22 atoms, spin-polarised): from 7 s to 8 s (both of those: 40 k-points) on 4 vCPUs (AMD EPYC), summing to 29 s.", "Our DFT code, PBEsol+U single point (22 atoms, 162 k-points, spin-polarised): 11 s on 16 vCPUs (AMD EPYC).", "Our DFT code, PBEsol+U search for the lowest filling of the orbitals, 2 runs (22 atoms, 12 k-points, spin-polarised, light settings): 5 to 11 s each on 4 vCPUs (AMD EPYC).", "Our DFT code, PBEsol+U relaxation (22 atoms, 40 k-points, spin-polarised, 6 steps): 10 s on 16 vCPUs (AMD EPYC).", "Our DFT code, PBEsol+U single point with band energies, 3 runs (22 atoms, 162 k-points, spin-polarised): from 14 s (bands at 40 k-points) to 23 s (bands at 110 k-points) on 16 vCPUs (AMD EPYC), summing to 52 s.", "Our DFT code, PBEsol+U DFPT permittivity and Born charges with their ground state (22 atoms, 60 k-points, 144-point k-mesh for the field's response in a reduced basis, spin-polarised): 6.3 min on 16 vCPUs (AMD EPYC).", "phonopy, phonon spectrum and thermal properties from given force constants (11 atoms): 6 s on 4 vCPUs (AMD EPYC).", "phonopy, phonon density of states from given force constants (11 atoms): 4 s on 4 vCPUs (AMD EPYC).", "Together these used 14 vCPU-hours."]}}